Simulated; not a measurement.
{"formula": "MnRhPd2", "space_group": "P4/mmm", "property": "magnetic ground state among collinear orders", "method": {"name": "r²SCAN", "program": "dft", "known_error": "On metals of V to Ni other than oxides and halides in our tests, it told rightly whether a magnet has a net moment or is an antiferromagnet in 82 of 96, made strong magnets' net moments 14% too large on average, and gave moments to 13 of 22 that have no magnetic order. Its competing phases and elements may have used any of our builds. Put on one zero, their energies agreed within 0.13 meV per atom in nine of ten, but about one magnetic run in fifty ended in another state."}, "notes": ["The moments are spins alone, and a site's is that within a sphere whose radius is about 0.4 of its atom's shortest bond.", "Plain r²SCAN's moments in the antiferromagnetic metals that we tested were about right where the measured ones are large, but 1 to 2 μB too high where those are about 2 μB or less. Plain r²SCAN also gives moments, small or large, to many metals that have no magnetic order."], "caution": "Some of these results are doubtful; see the notes after them.", "structure": {"cell": {"a": 3.855, "c": 3.893}, "sites": [["Mn", "1a", 0, 0, 0], ["Rh", "1c", 0.5, 0.5, 0], ["Pd", "2e", 0, 0.5, 0.5]], "relaxed_in": "r²SCAN", "starting_structure": "a calculated one from the Alexandria database"}, "values": {"magnetic_order": "antiferromagnetic", "kind_of_order_is_decided_in_this_method": true, "net_moment_μB_per_formula_unit": 0.0, "site_moments_μB": {"Mn": [4.06, -4.06], "Rh": [0.31, -0.31]}, "list_of_orders": [{"order": "the ground state's order (spins opposed in none of the Mn–Mn pairs at 3.86 Å and all at 3.89 Å)", "energy_meV_per_magnetic_atom": -47}, {"order": "spins opposed in all of the Mn–Mn pairs at 3.86 Å and none at 3.89 Å", "energy_meV_per_magnetic_atom": -43}, {"order": "spins opposed in half of the Mn–Mn pairs at 3.86 Å and none at 3.89 Å", "energy_meV_per_magnetic_atom": -0.9}, {"order": "parallel spins", "energy_meV_per_magnetic_atom": 0}]}, "ground_state": {"method": "r²SCAN", "program": "dft", "energy_above_hull_meV_per_atom": 100}, "notes_on_the_results": {"notes": ["By their coarse meshes of k-points, the list's energies can be several meV off.", "Spins are parallel out to 3.86 Å, and opposed in all of the Mn–Mn pairs at 3.89 Å and in none at 5.45 Å. The spins form alternating (001) layers, 3.9 Å apart.", "This is the lowest state found from seven collinear starts. The list's distances and energies, per Mn, are from rougher runs with fewer k-points, on the structure relaxed from parallel spins. With the two compared states relaxed and with the full k-points, this state lies 43 meV per Mn below parallel spins. The list leaves out further states, from +26 up."]}}